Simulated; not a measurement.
{"formula": "Pu2F5", "space_group": "C2/c", "property": "orbital make-up of the electronic states", "method": {"name": "r²SCAN+U (U = 1 eV on Pu), with Löwdin's projections of the states", "program": "dft", "known_error": "We haven't tested it with a U on an f shell, and without a U another choice of orbitals often changes a share by 10 to 60% of itself, and typically moves a centre by 0.1 eV, or by 0.3 for an early metal's d and 0.7 for a metal's p."}, "notes": ["The DFT code projects the states on free atoms' orbitals, made orthogonal by Löwdin's method, and our own script averages over energy, so counts and shares are approximate.", "A shell's centre is the mean energy of the middle 80% of its filled states, over all its element's atoms, and its marks are the means around their 10% and 90% points. Its count includes its share of the bonds, so a formally empty shell has one too.", "What a shell has below the lowest energy that is counted, as in the 2s bands of N, O and F, is left out, so its count can be short.", "Energies are from the valence-band top, and states are counted down to −12 eV. A shell may have gaps between its marks, so its centre is a mean and needn't be a level. Weight in a distant band can pull a mark far out, and the centre too.", "The U lowers the filled states of the shell that it acts on and raises the empty ones, so these figures depend on its size.", "In reality the 5f states of Pu are much changed by spin–orbit coupling and by correlation, which are left out, so their figures are only a rough guide.", "The shares of the highest filled and the lowest empty state are means over any states that are degenerate with them. Those within 0.3 eV can differ, since a flatter band nearby can outweigh that state.", "The rest of the states lies in shells that aren't named, such as most elements' outer s, or in no orbital, as between the atoms. Most metals' empty p shells aren't projected on, so their neighbours' counts and shares take in part of that weight.", "The d shell of Pu is wide enough to take in part of the neighbours' states, so its weight in the filled states can be too high.", "The remaining notes are on the crystal's structure and ground state.", "r²SCAN+U can choose the wrong magnetic order, or give one to a crystal that really has none."], "caution": "The crystal's structure or ground state is in some doubt; see the notes after the results.", "values": {"filled_shells": {"Pu 6d": {"electrons_per_atom": 0.8, "centre_eV": -7.94, "lower_mark_eV": -8.7, "upper_mark_eV": -4.1}, "Pu 5f": {"electrons_per_atom": 5.5, "centre_eV": -1.15, "lower_mark_eV": -2.5, "upper_mark_eV": -0.4}, "F 2p": {"electrons_per_atom": 5.5, "centre_eV": -7.4, "lower_mark_eV": -8.5, "upper_mark_eV": -6.6}}, "shares_within_0.3_eV_of_the_valence_band_top_percent": {"Pu 5f": 88, "Pu 6d": 9, "F 2p": 2, "the rest": 1}, "shares_within_0.3_eV_of_the_conduction_band_bottom_percent": {"Pu 5f": 97, "F 2p": 2, "Pu 6d": 1, "the rest": 1}, "shares_of_the_highest_filled_state_percent": {"Pu 5f": 88, "Pu 6d": 9, "F 2p": 2, "the rest": 1}, "shares_of_the_lowest_empty_state_percent": {"Pu 5f": 96, "F 2p": 2, "Pu 6d": 1, "the rest": 1}}, "structure": {"cell": {"a": 13.077, "b": 4.618, "c": 6.938, "beta": 99.84}, "sites": [["Pu", "8f", 0.1117, 0.1921, 0.0858], ["F", "4e", 0, 0.8447, 0.25], ["F", "8f", 0.0844, 0.322, 0.4275], ["F", "8f", 0.2151, 0.1146, 0.8308]], "relaxed_in": "r²SCAN+U (U = 1 eV on Pu)", "starting_structure": "a calculated one from the Alexandria database"}, "ground_state": {"method": "r²SCAN+U", "program": "dft", "energy_above_hull_meV_per_atom": 46, "magnetic_order": "antiferromagnetic", "kind_of_order_is_decided_in_this_method": false}, "notes_on_the_results": {"notes": ["The remaining notes are on the crystal's structure and ground state.", "Another structure of this formula, one from Alexandria in space group Ibam, lies 30 meV per atom below the crystal.", "The lowest calculated mixture of competing phases rests on the fitted energy of Pu, with which that metal's compounds can be off by 1 eV for each of its atoms. Alloys and other metal-rich compounds of Pu are left out in r²SCAN+U, and one of them might lower the mixture.", "The ground state's moments on plutonium are the spins alone, without the orbital moments that spin–orbit coupling brings. The real moments on plutonium, and their order, may be quite different, or they may vanish.", "The magnetic order is undecided, since the lowest states are too close to rank with confidence.", "The electrons with a U may settle in several states, and this is the lowest that a search found in this cell.", "The ground state's band edges weren't searched for again with spin–orbit coupling, so its gap with that may be too wide."]}, "run_times": {"this_property": ["r²SCAN+U single point with density of states (28 atoms, 105 k-points, 480-point k-mesh for the density of states, spin-polarised): 2.9 min on 16 vCPUs (AMD EPYC)."]}}